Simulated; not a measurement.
{"formula": "Rb4Y3SbS8", "space_group": "R-3m", "property": "relaxed structure and formation energy", "method": {"name": "r²SCAN+rVV10", "program": "dft"}, "notes": ["A learned potential took the relaxation's first steps, and DFT finished it. No distortion of lower symmetry was looked for, except any that an order of spins or orbitals brings, so the crystal may be unstable against one.", "The values with spin–orbit coupling rest on a further run, with no atom moved. All the others leave it out.", "The hull is built from a list of measured and predicted phases of these elements, in the same method. Most of those were relaxed by a learned potential and then loosely by DFT, which in a few left the potential's cell as it was.", "In our tests the cohesive energies of 22 transition metals missed by 0.4 eV per atom on average, and a compound carries its elements' errors in proportion.", "A label such as Rb1 counts that element's sites, in the structure's order.", "Our list of phases has no other structure of this formula, so none was compared.", "The gap in r²SCAN+rVV10 is typically 20 to 30% too narrow, by our tests."], "caution": "Some of these results are doubtful; see the notes after them.", "structure": {"cell": {"a": 8.11, "c": 22.768}, "sites": [["Rb", "3a", 0, 0, 0], ["Rb", "9e", 0.5, 0, 0], ["Y", "9d", 0.5, 0, 0.5], ["Sb", "3b", 0, 0, 0.5], ["S", "6c", 0, 0, 0.2314], ["S", "18h", 0.1659, 0.8341, 0.1019]], "relaxed_in": "r²SCAN+rVV10", "before_relaxation": {"source": "a calculated one from the Alexandria database", "space_group": "R-3m", "cell": {"a": 8.197, "c": 23}, "sites": [["Rb", "3a", 0, 0, 0], ["Rb", "9e", 0.5, 0, 0], ["Y", "9d", 0.5, 0, 0.5], ["Sb", "3b", 0, 0, 0.5], ["S", "6c", 0, 0, 0.2308], ["S", "18h", 0.1658, 0.8342, 0.1026]]}}, "values": {"formation_energy_eV_per_atom": -1.837, "energy_above_hull_meV_per_atom": 17, "cohesive_energy_eV_per_atom": 4.57, "band_gap_eV": 2.16, "density_g_per_cm3": 3.79, "volume_Å3_per_atom": 27.02, "magnetic_order": "none", "formation_energy_with_spin_orbit_eV_per_atom": -1.835, "band_gap_with_spin_orbit_eV": 2.16, "dimensions_of_bonding": 3, "is_polar": false, "nearest_neighbours_Å": {"Y–S": 2.76, "Sb–S": 2.77, "Rb–S": 3.29}, "neighbours": {"Rb1": "6 S at 3.29 Å [RbS₆ octahedron, angles 76 to 104°]", "Rb2": "6 S at 3.30 Å [RbS₆ octahedron, angles 76 to 104°]", "Y": "6 S (4 at 2.76 and 2 at 2.77 Å) [YS₆ octahedron, angles 86 to 94°]", "Sb": "6 S at 2.77 Å [SbS₆ octahedron, angles 86 to 94°]", "S1": "3 Y at 2.77 Å and 3 Rb at 3.30 Å", "S2": "2 Y at 2.76 Å, 1 Sb at 2.77 Å and 3 Rb (1 at 3.29 and 2 at 3.30 Å)"}, "lowest_mixture_of_other_formulas": [{"formula": "RbYS2", "space_group": "R-3m", "share_of_atoms": 0.75, "formation_energy_eV_per_atom": -2.182, "structure_is_from": "the Materials Project"}, {"formula": "RbSbS2", "space_group": "P-1", "share_of_atoms": 0.25, "formation_energy_eV_per_atom": -0.873, "structure_is_from": "the Materials Project"}], "energy_above_that_mixture_meV_per_atom": 17}, "notes_on_the_results": {"notes": ["Through its 6 S, Y shares edges with 4 Y and 2 Sb. Through its 6 S, Sb shares edges with 6 Y. That count leaves out Rb.", "The formation energy is relative to bcc Rb, hcp Y (ferromagnetic in r²SCAN+rVV10, unlike the real metal; the moments lower that metal by about 40 meV per Y atom), rhombohedral Sb and orthorhombic S₈.", "No moments survive from a start with parallel spins.", "Whether the band gap is direct is left open, since the calculated cell is nearly 4 copies of a smaller one, whose bands it folds together."], "on_the_method": {"known_error": "On compounds with a large volume per atom in our tests, it missed measured formation enthalpies by 0.06 eV per atom and volumes by 1.7% on average. Its competing phases and elements may have used any of our builds. Put on one zero, their energies agreed within 0.13 meV per atom in nine of ten, but about one magnetic run in fifty ended in another state."}}, "run_times": {"relaxation_and_ground_state": ["The learned potential PET-MAD, first guess at the structure, which DFT may not use (16 atoms): 11 s on 4 vCPUs (AMD EPYC).", "r²SCAN+rVV10 single point, 3 runs (16 atoms): from 11 s (16 k-points) to 24 s (108 k-points) on 4 vCPUs (Intel Xeon), summing to 56 s.", "r²SCAN+rVV10 relaxation (16 atoms, 25 k-points, 5 steps): 11 s on 16 vCPUs (Intel Xeon).", "r²SCAN+rVV10 single point with band energies, 3 runs (16 atoms, 25 k-points): from 7 s (bands at 41 k-points) to 11 s (bands at 36 k-points) on 16 vCPUs (Intel Xeon), summing to 27 s.", "r²SCAN+rVV10+SOC single point with band energies (16 atoms, 16 k-points, bands at 9 k-points): 15 s on 16 vCPUs (Intel Xeon).", "Together these used 19 vCPU-minutes."]}}